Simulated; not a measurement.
{"formula": "CuNb2O6", "space_group": "P2_1/c", "property": "altermagnetism and spin splitting", "method": {"name": "r²SCAN", "program": "dft", "known_error": "Its classing of a given order agreed with a second analysis for all 137 antiferromagnets in our tests, so it is as sure as the calculated order and structure."}, "notes": ["The remaining notes are on the crystal's structure and ground state.", "r²SCAN can choose the wrong magnetic order, or give one to a crystal that really has none."], "caution": "The crystal's structure or ground state is in some doubt; see the notes after the results.", "structure": {"cell": {"a": 5, "b": 14.22, "c": 5.786, "beta": 92.35}, "sites": [["Cu", "4e", 0.2497, 0.0023, 0.1537], ["Nb", "4e", 0.2372, 0.6584, 0.2083], ["Nb", "4e", 0.2707, 0.1623, 0.6517], ["O", "4e", 0.0511, 0.5987, 0.932], ["O", "4e", 0.073, 0.5773, 0.4067], ["O", "4e", 0.0979, 0.246, 0.3453], ["O", "4e", 0.4012, 0.7449, 0.9132], ["O", "4e", 0.4443, 0.0789, 0.8398], ["O", "4e", 0.4363, 0.0967, 0.3563]], "relaxed_in": "r²SCAN", "starting_structure": "a measured one from the Crystallography Open Database"}, "values": {"is_altermagnet": false, "largest_spin_moment_within_a_sphere_μB": 0.69, "best_other_order_less_best_altermagnet_meV_per_magnetic_atom": -2.9}, "ground_state": {"method": "r²SCAN", "program": "dft", "energy_above_hull_meV_per_atom": 2, "magnetic_order": "antiferromagnetic"}, "notes_on_the_results": {"notes": ["In the calculated order, spins are parallel out to 3.01 Å, and opposed in all of the Cu–Cu pairs at 3.13 Å. The real crystal's pattern can be another.", "It isn't an altermagnet, since a translation takes one spin's atoms to the other's, which makes the two spins' bands the same at every k-point. Of the orders that were searched, the best altermagnet lies 2.9 meV per Cu higher. That compares the best order of each sort on the structure and k-points of the search's rougher runs, and so leaves out what each gains by relaxing.", "The remaining notes are on the crystal's structure and ground state.", "Without a U, the gap in r²SCAN of a compound with moments on an open d shell can be several times too narrow."]}}